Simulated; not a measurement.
{"formula": "Y(OH)2Cl", "space_group": "P2_1/m", "property": "spin–orbit splittings at the band edges", "method": {"name": "r²SCAN with spin–orbit coupling", "program": "dft", "known_error": "In our tests on 11 semiconductors with no atom heavier than tellurium, r²SCAN's split-off energies were typically 5% under the measured ones (in Carrier and Wei, arXiv:cond-mat/0403409), while its gaps are usually too narrow, and its spin splittings have had only one test against measurement (Sakano et al., arXiv:1205.3005)."}, "notes": ["The bands, and so the gap, were made self-consistent with spin–orbit coupling, with no atom moved.", "The crystal has an inversion, which with time reversal keeps every level twofold, so no band's spins are split.", "The remaining notes are on the crystal's structure and ground state.", "The gap in r²SCAN+rVV10 is typically 20 to 30% too narrow, by our tests."], "structure": {"cell": {"a": 6.14, "b": 3.624, "c": 6.593, "beta": 107.74}, "sites": [["Y", "2e", 0.2106, 0.25, 0.3842], ["O", "2e", 0.0527, 0.25, 0.6623], ["O", "2e", 0.6033, 0.25, 0.4101], ["H", "2e", 0.1551, 0.25, 0.8067], ["H", "2e", 0.622, 0.25, 0.2695], ["Cl", "2e", 0.7339, 0.25, 0.9317]], "relaxed_in": "r²SCAN+rVV10", "starting_structure": "a calculated one, made by putting other elements into a structure from the Materials Project or the Crystallography Open Database and relaxing it with the learned potential PET-OMat"}, "values": {"r²SCAN_gap_without_the_coupling_eV": 5.22, "r²SCAN_gap_with_the_coupling_eV": 5.21, "valence_top_at": "Γ", "conduction_bottom_at": "Γ", "valence_spin_splitting_meV": 0, "valence_spin_splitting_coefficient_α_eV_Å": 0, "conduction_spin_splitting_meV": 0, "conduction_spin_splitting_coefficient_α_eV_Å": 0}, "ground_state": {"method": "r²SCAN+rVV10", "program": "dft", "energy_above_hull_meV_per_atom": 0, "magnetic_order": "none"}, "notes_on_the_results": {"notes": ["Without the coupling, neither edge is a threefold level that lies clear of the other bands, so no split-off energy is given."]}, "run_times": {"this_property": ["r²SCAN single point, 2 runs (12 atoms): 8 s (72 k-points) and 14 s (280 k-points) on 4 vCPUs (Intel Xeon).", "r²SCAN single point with band energies (12 atoms, 72 k-points, bands at 137 k-points): 6 s on 16 vCPUs (Intel Xeon).", "r²SCAN single point with band energies (12 atoms, 72 k-points, bands at 5 k-points): 11 s on 4 vCPUs (Intel Xeon).", "r²SCAN+SOC single point with band energies (12 atoms, 72 k-points, with a search for the band edges over many further k-points): 13 s on 16 vCPUs (Intel Xeon).", "Together these used 7.3 vCPU-minutes."]}}